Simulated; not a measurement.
{"title": "Cl• breaking the Si–O back bond of (*O)₃SiF, from the Si side, on amorphous SiO₂ with 4.1 F per nm², at site 1", "sort": "a radical's attack on a back bond", "process": "chemical etching, by neutral molecules or atoms in a vacuum, with no ions, light or solvent", "equation": "(*O)₃SiF + Cl(g) → (*O)₂SiClF + *O•", "notation": "A star marks an atom that is bound to the rest of the solid, a dot a dangling bond, and (g) one molecule or atom in the gas.", "surface": "amorphous SiO₂ with 4.1 F per nm². The values are those of this slab's site 1 alone, and a glass's other sites can differ widely, even with the same formula.", "molecules": ["Cl, chlorine atom"], "series": [{"series": "A radical breaks one of a surface atom's bonds (the surface: amorphous SiO₂ with 4.1 F per nm²; the site: 1; the bond: to *O (a back bond); the atom's end groups: F; the atom's bonds to the solid: 3; the atom that the radical attacks: the reacting one)", "what_changes": "the etchant", "here": "Cl"}, {"series": "A radical breaks one of a surface atom's bonds (the etchant: Cl; the atom's end groups: F; the atom's bonds to the solid: 3; the atom that the radical attacks: the reacting one; the kind of bond: one to the solid)", "what_changes": "the surface and its site", "here": "amorphous SiO₂ with 4.1 F per nm²; site 1; (*O)₃SiF; bond to *O (a back bond)"}, {"series": "A radical breaks one of a surface atom's bonds (the etchant: Cl; the surface: amorphous SiO₂ with 4.1 F per nm²; the site: 1; the atom's end groups at first: F; the atom that the radical attacks: the reacting one; the kind of bond: one to the solid; the earlier steps' gas: HF)", "what_changes": "the number of earlier steps on that atom", "here": "0, (*O)₃SiF, bond to *O (a back bond)"}], "method": {"slab": "The slab was cut from a glass that the learned potential PET-MAD-S 1.6 quenched from the melt, and that r²SCAN+rVV10 relaxed to zero stress. Its lower part is held, and the cut bonds there are capped with H or OH. That potential chose which silanols to condense, and annealed the top, and r²SCAN+rVV10 then chose among several forms. F took the place of every silanol's OH, and one Si bears two. For this record DFT relaxed all but the 34 held atoms of the slab's 95 (Si₂₉H₆O₅₄F₆), in a periodic cell of 12.05 by 12.04 Å at 91° (1.45 nm²) that is 25 Å high.", "dft": "Plane-wave PAW DFT, with a cutoff of 570 eV (around which the plane waves fade out), the Γ point alone, Gaussian smearing of 0.01 eV and a dipole correction. Each gas is one molecule in a box, at the same cutoff. Structures were converged on r²SCAN+rVV10's own forces, to 0.03 eV/Å unless a doubt says otherwise, by our optimiser, in which a learned potential only chooses the next point. Each energy is then a single point with a search for lower electronic states, magnetic ones included. The values in HSE06-D3(BJ), rev-vdW-DF2, RPBE and ωB97M-V are such single points on r²SCAN+rVV10's structures, and not those methods' own minima or saddles. RPBE has no dispersion term, so can put a state that dispersion binds, as it does a large adsorbed molecule, far too high.", "search": "Paths were searched with the potential PET-MAD (PET-MAD-S 1.6, learned from r²SCAN without spin), with D3(BJ) added. From 3 choices of reacting atoms it relaxed 98 poses with the bonds half made, tried to climb from 4 of them to saddles, and drove the bonds from 10 other starts, and found 9 paths, repeats included. 4 of the lowest paths were then tried in DFT. The record gives one that runs downhill from the gas if there is one, and otherwise the lowest, preferring those without side reactions. Each saddle has a negative curvature in DFT, and was followed down on both sides. A lower path, or another reaction altogether, may exist. Any barrier between the gas and the path's start wasn't searched for in DFT. Beside those counts, a second search from 24 new starts, with another learned potential, offered DFT two further paths. Paths that begin after some other reaction were refused. The lowest product was also sought by a second search, from new starts. Products with no other broken bond were also sought from every side of the bond. In a further try DFT led the etchant to the bond along 5 open lines, which PET-MAD had helped to choose. On a line, one of the etchant's atoms was held near points 0.2 Å apart while the rest relaxed roughly, and was then let go. Saddles were sought freely from the humps of any line that ended as asked. Of 5 starts, none gave the step's new bonds with no other change, and none took the etchant to another atom or bond.", "clusters": "A value “on a cluster” is the slab's in HSE06-D3(BJ), plus the named method's less HSE06-D3(BJ)'s on H6ClF2O5Si3, which is cut from each structure around the reacting atoms, with H on its 6 cut bonds. A gas is its own cluster. Those runs are the DFT code's, all-electron and scalar-relativistic, with the functionals in x2c-TZVPPall with added diffuse functions, and with no counterpoise correction. CCSD(T) is on restricted Hartree–Fock orbitals, with a frozen core and frozen natural orbitals, in x2c-TZVPPall, and MP2 adds the step to x2c-QZVPPall with diffuse functions, without extrapolating. Whatever the cluster leaves out, such as most of a molecule's binding by dispersion, stays the hybrid's. As a test of the cut, the change from r²SCAN+rVV10 to HSE06-D3(BJ) in the barrier differs by 0.07 eV between cluster and slab, or 6% of that value. The lowest product has a cluster of its own, around its reacting atoms and any other changed bonds, which is cut from the surface before the step too. No test of that cut is given.", "zero_point_terms": "They are harmonic, from the vibrations of 8 atoms at and around the reacting bonds, with all the others held.", "warnings": "The optimiser's points go through the program's interface for dynamics, which can warn of a trajectory's energy whenever the search jumps to an unrelated structure. A real change of electronic state at a given structure shows against its single point, and is then listed as a doubt."}, "known_errors": ["For five abstractions of H from silanes and germane by H or Br atoms in the gas, whose measured activation energies are 0.03 to 0.22 eV, r²SCAN+rVV10 and HSE06-D3(BJ) gave no barrier, and CCSD(T) on r²SCAN+rVV10's paths was 67% too low, so all missed our mark. The highest step of one atom's removal didn't predict the measured activation energies of eight whole etches of Si and SiO₂, and missed our mark. Three of those, all by halogens or their atoms, had a stage for which no path to a stable product was found, and the other five were off by 0.8 eV on average (about 80%).", "In a random 44 steps with a whole barrier, a harder search from another seed moved that by a mean 0.04 eV (3%), and lowered no highest saddle by over 0.05 eV, but in two it found only a barrier 0.3 or 0.5 eV (5 or 48%) higher. Of eight with a partial or stray path, it lowered one by 1.05 eV (75% of those barriers' mean). Of 11 with no barrier, it gave a saddle in one. ", "Energies are electronic ones, extrapolated to no smearing, with no zero-point, thermal or entropy terms and no spin–orbit coupling. They hold for this slab and coverage, and the slab's size wasn't varied for this case.", "A radical's barrier depends on the side from which it comes, and even a harder search can miss the best side. "], "doubts": ["Semilocal DFT spreads an unpaired electron too widely, which usually lowers a radical's barriers, and can remove them.", "Spin–orbit coupling is left out. It lowers a free halogen atom more than a bound one, so energies from the gas are too low, slightly for Cl and most for I."], "reacting_bonds": {"mechanism_searched": "The radical binds to the reacting Si atom, and the bond parts. An attack on the bond's other atom is another step.", "site_and_mechanism": "directly", "bonds_to_form": ["Si74–Cl96"], "bonds_to_break": ["Si74–O78"]}, "outcome": "One saddle was found on the path.", "values": [{"quantity": "barrier", "definition": "The energy of the saddle less that of the adsorbed complex. The path itself starts 0.21 eV above the latter, and no barrier between those two was calculated.", "eV": {"r²SCAN+rVV10": 1.16, "CCSD(T) on a cluster": 1.6, "HSE06-D3(BJ)": 1.22, "rev-vdW-DF2": 1.02, "RPBE": 0.75, "ωB97M-V on a cluster": 1.37}, "agreement": "The slab's 3 methods with dispersion span 0.20 eV, or 17% of r²SCAN+rVV10's value.", "zero_point_term_to_add_eV": {"r²SCAN+rVV10": -0.03}}, {"quantity": "saddle's energy from the gas", "definition": "The energy of the saddle less that of the reactants apart. It's negative where the saddle lies below the gas's level.", "eV": {"r²SCAN+rVV10": 0.78, "CCSD(T) on a cluster": 1.41, "HSE06-D3(BJ)": 0.97, "rev-vdW-DF2": 0.65, "RPBE": 1.01, "ωB97M-V on a cluster": 1.13}, "agreement": "The slab's 3 methods with dispersion agree on the sign, and span 0.32 eV, or 41% of r²SCAN+rVV10's value. RPBE, without dispersion, has the same sign as r²SCAN+rVV10.", "zero_point_term_to_add_eV": {"r²SCAN+rVV10": -0.02}}, {"quantity": "reverse barrier", "definition": "The energy of the saddle less that of intermediate 1. Each method takes its own largest such value, among the sound states that it calculated, so in rev-vdW-DF2 and RPBE it's from the path's end to the saddle.", "eV": {"r²SCAN+rVV10": 0.37, "CCSD(T) on a cluster": 0.57, "HSE06-D3(BJ)": 0.47, "rev-vdW-DF2": 0.25, "RPBE": 0.44, "ωB97M-V on a cluster": 0.5}, "agreement": "The slab's 3 methods with dispersion span 0.22 eV, or 59% of r²SCAN+rVV10's value.", "zero_point_term_to_add_eV": {"r²SCAN+rVV10": 0.0}}, {"quantity": "largest rise", "definition": "Each method's own largest rise from one state to a later one, between the reactants and the products, among the states that it calculated. In r²SCAN+rVV10 it's from the adsorbed complex to the saddle.", "eV": {"r²SCAN+rVV10": 1.16, "CCSD(T) on a cluster": 1.6, "HSE06-D3(BJ)": 1.45, "rev-vdW-DF2": 1.02, "RPBE": 1.01, "ωB97M-V on a cluster": 1.87}, "agreement": "The slab's 3 methods with dispersion span 0.43 eV, or 37% of r²SCAN+rVV10's value.", "zero_point_term_to_add_eV": {"r²SCAN+rVV10": -0.03}}, {"quantity": "adsorption energy", "definition": "The energy of the adsorbed complex less that of the reactants apart. It's negative where the gas binds, before it reacts. Only places near the reacting sites were searched.", "eV": {"r²SCAN+rVV10": -0.37, "CCSD(T) on a cluster": -0.19, "HSE06-D3(BJ)": -0.25, "rev-vdW-DF2": -0.37, "RPBE": 0.26, "ωB97M-V on a cluster": -0.24}, "agreement": "The slab's 3 methods with dispersion agree on the sign, and span 0.12 eV, or 32% of r²SCAN+rVV10's value. RPBE, without dispersion, has the opposite sign to r²SCAN+rVV10.", "zero_point_term_to_add_eV": {"r²SCAN+rVV10": 0.01}}, {"quantity": "reaction energy", "definition": "The energy of the path's end less that of the reactants apart. It's negative where the step releases energy. The product is the minimum in which this path ends, and may not be the lowest.", "eV": {"r²SCAN+rVV10": 0.76, "CCSD(T) on a cluster": null, "HSE06-D3(BJ)": 1.2, "rev-vdW-DF2": 0.4, "RPBE": 0.57, "ωB97M-V on a cluster": 1.63}, "agreement": "The slab's 3 methods with dispersion agree on the sign, and span 0.80 eV, or 105% of r²SCAN+rVV10's value. RPBE, without dispersion, has the same sign as r²SCAN+rVV10.", "zero_point_term_to_add_eV": {"r²SCAN+rVV10": -0.05}}, {"quantity": "reaction energy to the lowest product found", "definition": "The same equation's energy, to the lowest product of a separate search over sites and conformers, which a learned potential proposed and DFT relaxed. No path to that product was calculated. This case's series take this value. Its route or site: directly. In it O63 is bonded to Si48; Si74 is bonded to F94, O78, O77 and Cl96; Cl96 is bonded to Si74.", "eV": {"r²SCAN+rVV10": 0.17, "CCSD(T) on a cluster": 0.47, "HSE06-D3(BJ)": 0.17, "rev-vdW-DF2": 0.17, "RPBE": -0.08, "ωB97M-V on a cluster": 0.28}, "agreement": "The slab's 3 methods with dispersion agree on the sign, and span 0.00 eV, or 0% of r²SCAN+rVV10's value. RPBE, without dispersion, has the opposite sign to r²SCAN+rVV10."}], "rate_constants": {"about": "log₁₀ of rates in s⁻¹ over one saddle at one site, by harmonic transition-state theory. Each takes its method's energies, and r²SCAN+rVV10's quantum vibrations of the atoms that the zero-point terms cover, with those under 50 cm⁻¹ raised to that. The spread is that of the methods with dispersion. It isn't the whole error, since tunnelling, other paths, anharmonic motion and the other atoms' entropy are left out. None is given where a barrier is too low for the theory, or from a molecule that the method binds by under 3kT. They haven't been checked against measurements, and aren't rates of growth or etching.", "tables": [{"of": "From the gas over the saddle. It's for a free site and an ideal gas at 1 Torr, and holds while adsorbed molecules mostly desorb again. None is given where they would mostly fill the site.", "rates": [{"celsius": 25, "log10_per_second": {"r²SCAN+rVV10": -9.3, "CCSD(T) on a cluster": -19.8, "HSE06-D3(BJ)": -12.4, "rev-vdW-DF2": -7.0, "RPBE": -13.1, "ωB97M-V on a cluster": -15.1}, "spread_in_decades": 12.8}, {"celsius": 250, "log10_per_second": {"r²SCAN+rVV10": -3.7, "CCSD(T) on a cluster": -9.7, "HSE06-D3(BJ)": -5.4, "rev-vdW-DF2": -2.4, "RPBE": -5.8, "ωB97M-V on a cluster": -7.0}, "spread_in_decades": 7.3}, {"celsius": 600, "log10_per_second": {"r²SCAN+rVV10": -0.6, "CCSD(T) on a cluster": -4.2, "HSE06-D3(BJ)": -1.7, "rev-vdW-DF2": 0.2, "RPBE": -1.9, "ωB97M-V on a cluster": -2.6}, "spread_in_decades": 4.4}]}, {"of": "From the adsorbed complex over the saddle. The molecule can desorb instead, so this doesn't rank gases by how readily they react.", "rates": [{"celsius": 25, "log10_per_second": {"r²SCAN+rVV10": -7.0, "CCSD(T) on a cluster": -14.4, "HSE06-D3(BJ)": -8.1, "rev-vdW-DF2": -4.7, "RPBE": null, "ωB97M-V on a cluster": -10.5}, "spread_in_decades": 9.7}, {"celsius": 250, "log10_per_second": {"r²SCAN+rVV10": 1.2, "CCSD(T) on a cluster": -3.0, "HSE06-D3(BJ)": 0.6, "rev-vdW-DF2": 2.6, "RPBE": null, "ωB97M-V on a cluster": -0.8}, "spread_in_decades": 5.6}, {"celsius": 600, "log10_per_second": {"r²SCAN+rVV10": 5.6, "CCSD(T) on a cluster": null, "HSE06-D3(BJ)": 5.3, "rev-vdW-DF2": 6.4, "RPBE": null, "ωB97M-V on a cluster": null}}]}, {"of": "Backwards from intermediate 1 over the saddle. In rev-vdW-DF2 and RPBE another of the path's rises is larger, so there the step can be slower than this.", "rates": [{"celsius": 25, "log10_per_second": {"r²SCAN+rVV10": 5.8, "CCSD(T) on a cluster": 2.5, "HSE06-D3(BJ)": 4.2, "rev-vdW-DF2": 8.5, "RPBE": 5.9, "ωB97M-V on a cluster": 3.7}, "spread_in_decades": 6.0}, {"celsius": 250, "log10_per_second": {"r²SCAN+rVV10": 8.5, "CCSD(T) on a cluster": 6.6, "HSE06-D3(BJ)": 7.6, "rev-vdW-DF2": 10.0, "RPBE": 8.6, "ωB97M-V on a cluster": 7.3}, "spread_in_decades": 3.4}, {"celsius": 600, "log10_per_second": {"r²SCAN+rVV10": 10.0, "CCSD(T) on a cluster": 8.8, "HSE06-D3(BJ)": 9.4, "rev-vdW-DF2": 10.9, "RPBE": 10.0, "ωB97M-V on a cluster": 9.2}, "spread_in_decades": 2.1}]}]}, "notes": ["Where two minima follow each other on the path, the saddle between them wasn't located. They can differ in conformation or in bonding.", "CCSD(T) on a cluster gave no energy for the path's end. Its largest single excitations are too strong for one reference to be trusted."], "states": {"about": "All of these are r²SCAN+rVV10's, unless a key names another method. An atom's number is its place in the cell, and a bonded neighbour is any atom within about 1.3 times the sum of the covalent radii, which at a saddle can be a mere contact. Energies count from the surface before the step, with any arriving gas far away. An imaginary wavenumber is from DFT's curvature along a direction that the optimiser's model gave, so its size is a lower limit. Atoms' moments are Hirshfeld's. A slab's gap and edges are those of the whole thin slab at its k-points, surface states and underside included, so they aren't the material's own. The dipole is the whole cell's, and is positive where its positive end is on top.", "in_order": [{"state": "the surface before the step", "is": "a minimum", "lengths_Å": {"Si74–O78": 1.62}, "bonded_neighbours_Å": {"Si74": "F94 1.56, O77 1.61, O78 1.62, O63 1.63", "O78": "Si71 1.61, Si74 1.62"}, "bader_charges_e": {"Si74": 3.37, "O78": -1.68}, "gap_eV": {"r²SCAN+rVV10": 6.5, "HSE06-D3(BJ)": 7.66}, "band_edges_from_the_vacuum_eV": {"r²SCAN+rVV10": {"highest_filled": -8.84, "lowest_empty": -2.35}, "HSE06-D3(BJ)": {"highest_filled": -9.82, "lowest_empty": -2.16}}, "dipole_e_Å": -0.89, "angles_deg": {"Si74–O78–Si71": 155}}, {"state": "the arriving gas", "is": "an atom of Cl", "bonded_neighbours_Å": {"Cl96": "none"}, "bader_charges_e": {"Cl96": 0.0}, "moments_muB": {"molecule": 1.0, "Cl96": 1.0}}, {"state": "the adsorbed complex", "is": "a minimum off the path, the lowest that was found with the gas whole, which may lie at another site", "energy_eV": -0.37, "lengths_Å": {"Cl96–O53": 2.65, "Cl96–O63": 2.8}, "bonded_neighbours_Å": {"O53": "Si41 1.65, Si52 1.65", "O63": "Si48 1.63, Si74 1.64", "Cl96": "none"}, "bader_charges_e": {"O53": -1.63, "O63": -1.64, "Cl96": -0.1}, "moments_muB": {"cell": 1.0, "Cl96": 0.81}, "gap_eV": {"r²SCAN+rVV10": 1.51, "HSE06-D3(BJ)": 2.78}, "dipole_e_Å": -0.89}, {"state": "the path's start", "is": "a minimum", "energy_eV": -0.16, "lengths_Å": {"Si74–Cl96": 3.41, "Si74–O78": 1.63}}, {"state": "the saddle", "is": "a saddle", "energy_eV": 0.78, "lengths_Å": {"Si74–Cl96": 2.13, "Si74–O78": 2.1}, "angles_deg": {"O78–Si74–Cl96": 67}, "imaginary_wavenumber_per_cm": 97, "bonded_neighbours_Å": {"Si74": "F94 1.59, O77 1.61, O63 1.63, O78 2.10, Cl96 2.13", "O78": "Si71 1.65, Si74 2.10", "Cl96": "Si74 2.13"}, "bader_charges_e": {"Si74": 3.31, "O78": -1.2, "Cl96": -0.43}, "moments_muB": {"cell": 1.0, "O78": 0.52, "Cl96": 0.41}, "gap_eV": {"r²SCAN+rVV10": 1.92, "HSE06-D3(BJ)": 3.24}, "dipole_e_Å": -0.78}, {"state": "intermediate 1", "is": "a minimum", "energy_eV": 0.41, "lengths_Å": {"Si74–Cl96": 2.03, "Si74–O78": 3.35}, "bonded_neighbours_Å": {"Si74": "F94 1.57, O77 1.59, O63 1.62, Cl96 2.03", "O78": "Si71 1.64", "Cl96": "Si74 2.03"}, "bader_charges_e": {"Si74": 3.31, "O78": -0.94, "Cl96": -0.66}, "moments_muB": {"cell": 1.0, "O78": 0.78, "Cl96": 0.13}, "gap_eV": {"r²SCAN+rVV10": 2.17, "HSE06-D3(BJ)": 3.79}, "dipole_e_Å": -0.88}, {"state": "the path's end", "is": "a minimum", "energy_eV": 0.76, "lengths_Å": {"Si74–Cl96": 2.0, "Si74–O78": 3.6}, "bonded_neighbours_Å": {"Si74": "F94 1.57, O63 1.61, O77 1.63, Cl96 2.00", "O78": "Si71 1.63, Si69 1.75", "Cl96": "Si74 2.00"}, "bader_charges_e": {"Si74": 3.3, "O78": -1.44, "Cl96": -0.75}, "moments_muB": {"cell": 1.0, "O76": 0.28, "O78": 0.26, "O77": 0.23}, "gap_eV": {"r²SCAN+rVV10": 0.67, "HSE06-D3(BJ)": 1.18}, "dipole_e_Å": -0.85, "other_bonds_since_the_reactants": "Si69–O78 formed"}]}, "structures": {"about": "Positions in Å of the reacting groups and the atoms that hold them, with the vacuum along +z. The minima and saddles are r²SCAN+rVV10's. The slab is periodic in its plane, so two bonded atoms may be printed a cell apart.", "the path's start": "O63 7.11 2.81 13.48; Si69 6.08 -0.66 14.36; Si71 10.28 0.72 14.47; Si74 7.37 1.93 14.83; O77 6.20 0.83 14.92; O78 8.76 1.07 14.89; F94 7.27 2.89 16.05; Cl96 8.49 0.01 17.42", "the saddle": "O63 7.05 2.86 13.45; Si69 6.08 -0.65 14.39; Si71 10.19 0.65 14.41; Si74 6.93 2.19 14.93; O77 6.04 0.85 14.93; O78 8.58 0.92 14.63; F94 5.99 3.27 15.61; Cl96 8.30 2.19 16.56", "the path's end": "O63 6.74 3.04 13.31; Si69 6.58 -0.70 14.42; Si71 9.86 0.09 14.37; Si74 5.80 2.39 14.45; O77 6.27 0.89 14.86; O78 8.27 -0.24 14.43; F94 4.34 2.28 13.87; Cl96 5.78 3.55 16.07"}, "notes_on_the_results": {"doubts": ["This is one patch of 1.5 nm² of one glass, whose sites differ from each other and from other patches'. It has strained small rings, and hollows about 5 Å deep. Its highest filled level lies at its back."]}, "run_times": ["search for the step's paths with the learned potential PET-MAD and D3(BJ) (96 atoms): 1,141 s on 16 vCPUs (Intel Xeon).", "starts for a second search with the learned potential PET-MAD and D3(BJ) (96 atoms): 178 s on 8 vCPUs (Intel Xeon).", "searches for saddles and their ends with a learned potential, and not DFT (96 atoms): 123 s on one shared H100.", "single points on a second search's paths with the learned potential PET-MAD and D3(BJ) (96 atoms): 53 s on 4 vCPUs (AMD EPYC).", "r²SCAN+rVV10 relaxation, with the learned potential PET-MAD choosing the steps, 8 runs (95 to 96 atoms): 36 to 1,684 s each on 16 vCPUs (AMD EPYC, Intel Xeon).", "r²SCAN+rVV10 single point, with a search for lower electronic states, 12 runs (95 to 96 atoms): 89 to 352 s each on 16 vCPUs (AMD EPYC, AMD EPYC 9755, Intel Xeon, Intel Xeon 6975P-C).", "r²SCAN+rVV10 relaxation of a molecule in the DFT code, with the learned potential PET-MAD choosing the steps (1 atoms): 77 s on 8 vCPUs (AMD EPYC).", "r²SCAN+rVV10 single point of a molecule in the DFT code, with a search for lower electronic states (1 atoms): 131 s on 8 vCPUs (AMD EPYC).", "r²SCAN+rVV10 search for saddles and their ends in the DFT code, with the learned potential PET-MAD choosing the steps (96 atoms): 14,659 s on 16 vCPUs (Intel Xeon).", "search for the lowest product with the learned potential PET-MAD and D3(BJ) (96 atoms): 311 s on 16 vCPUs (Intel Xeon).", "first guesses at the step's saddles with the learned potential PET-MAD and D3(BJ) (96 atoms): 372 s on 16 vCPUs (AMD EPYC).", "relaxations with a learned potential, and not DFT (96 atoms): 35 s on one shared H100.", "checks of the proposed structures with the learned potential PET-MAD and D3(BJ) (96 atoms): 27 s on 8 vCPUs (AMD EPYC).", "rev-vdW-DF2 single point, with a search for lower electronic states, 3 runs (95 to 96 atoms): 44 to 124 s each on 16 vCPUs (Intel Xeon).", "RPBE single point, with a search for lower electronic states, 3 runs (95 to 96 atoms): 19 to 100 s each on 16 vCPUs (AMD EPYC, Intel Xeon).", "HSE06-D3(BJ) single point, with a search for lower electronic states, 3 runs (95 to 96 atoms): 13 to 17 s each on one H100.", "ωB97M-V single point, with a search for lower electronic states, 2 runs (96 atoms): 31 to 32 s each on one H100.", "rev-vdW-DF2 single point of a molecule in the DFT code, with a search for lower electronic states (1 atoms): 84 s on 8 vCPUs (AMD EPYC).", "RPBE single point of a molecule in the DFT code, with a search for lower electronic states (1 atoms): 26 s on 8 vCPUs (AMD EPYC).", "HSE06-D3(BJ) single point of a molecule in the DFT code, with a search for lower electronic states (1 atoms): 34 s on 8 vCPUs (AMD EPYC).", "rev-vdW-DF2 single points on 3 structures in the DFT code, with a search for lower electronic states (96 atoms): 366 s on 16 vCPUs (Intel Xeon).", "RPBE single points on 3 structures in the DFT code, with a search for lower electronic states (96 atoms): 422 s on 16 vCPUs (Intel Xeon).", "HSE06-D3(BJ) single points on 3 structures in the DFT code, with a search for lower electronic states (96 atoms): 40 s on one H100.", "r²SCAN+rVV10 force constants by finite differences in the DFT code, 5 runs (95 to 96 atoms): 582 to 1,620 s each on 16 vCPUs (AMD EPYC 9755).", "r²SCAN+rVV10 force constants by finite differences in the DFT code (1 atoms): 99 s on 8 vCPUs (AMD EPYC).", "search for open lines to the bond with the learned potential PET-MAD and D3(BJ) (96 atoms): 1,450 s on 16 vCPUs (AMD EPYC).", "r²SCAN+rVV10 search for a direct attack in the DFT code, with the learned potential PET-MAD choosing the steps, 5 runs (96 atoms): 740 to 1,888 s each on 16 vCPUs (AMD EPYC, Intel Xeon).", "search for an intact product with the learned potential PET-MAD and D3(BJ) (96 atoms): 708 s on 16 vCPUs (Intel Xeon).", "single points of a molecule or a capped cluster in HSE06-D3(BJ), ωB97M-V, r²SCAN+rVV10, in a triple-zeta basis, in the DFT code, 8 runs (1 to 17 atoms): 4 to 204 s each on 8 vCPUs (AMD EPYC, AMD EPYC 9755, Intel Xeon).", "CCSD(T) of a molecule or a capped cluster in a triple-zeta basis, with MP2 in a quadruple-zeta one, in the DFT code, 5 runs (16 to 17 atoms): 42 to 865 s each on 32 vCPUs (AMD EPYC, Intel Xeon).", "CCSD(T) of a molecule or a capped cluster in a triple-zeta basis, with MP2 in a quadruple-zeta one, in the DFT code (1 atoms): 3 s on 8 vCPUs (AMD EPYC).", "CCSD(T) of a molecule or a capped cluster in a triple-zeta basis, with MP2 in a quadruple-zeta one, in the DFT code, 2 runs (11 to 12 atoms): 61 to 346 s each on 16 vCPUs (AMD EPYC 9755, Intel Xeon)."]}